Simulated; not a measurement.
{"formula": "Mg2TiO4", "space_group": "Fd-3m", "property": "point defect", "of": {"defect": "Li on Mg's site"}, "method": {"name": "DD-RSH-CAM supercell at one k-point, with the atoms held where r²SCAN left them after a search in PBEsol, and corrected for its size", "program": "VASP 6.6.1, with our DFT code for the band gap and the permittivities, and pydefect 0.10.1 for the correction", "known_error": "Four deep acceptors' levels were 0.4 to 1.2 eV deeper than measured."}, "notes": ["VASP then ran DD-RSH-CAM on three of the defect's structures and on the perfect cell, with the atoms held. Those are the states that were stable in r²SCAN or might become so, and the hybrid hasn't tested any other charge. The valence-band top is the perfect cell's highest level, moved by r²SCAN's step from its k-point to the true top, and the gap of 8.3 eV is DD-RSH-CAM's by our DFT code. DD-RSH-CAM's share of exact exchange falls from 100% at short range to 28% at long range, which is the inverse of the crystal's electronic permittivity, and is half way between at 0.3 Å. Where a band edge is made of d levels whose shell isn't full, DD-RSH-CAM's gap can be far too wide: by 1 to 3 eV in the monoxides from MnO to NiO (Liu et al., 2020, J. Phys.: Condens. Matter 32, 015502). In our tests it is 0.7 eV too wide in TiO₂, whose shell is empty, and in LiCoO₂, whose cobalt has no moment, it is 6.5 eV where HSE06 gives 4.2.", "Only the nearest neighbours are listed, so longer bonds may be left out.", "The remaining notes are on the crystal's structure and ground state.", "In a wide-gap oxide of Ti, V, Nb, Ta, Mo or W, the gap in r²SCAN is typically 0 to 15% below the measured edge of absorption, by our tests."], "caution": "Some of these results are doubtful; see the notes after them.", "values": {"host_band_gap_eV": 8.3, "stable_charges": [0, -1], "further_charges_may_be_stable": true, "transition_levels": [{"charges": "0/-1", "above_valence_band_eV": 2.27, "below_conduction_band_eV": 6.03}]}, "structure": {"origin_choice": 2, "cell": {"a": 8.378}, "sites": [["Mg", "16c", 0, 0, 0], ["Ti", "8b", 0.375, 0.375, 0.375], ["O", "32e", 0.2482, 0.2482, 0.2482]], "relaxed_in": "r²SCAN", "starting_structure": "a calculated one from the Open Quantum Materials Database"}, "ground_state": {"method": "r²SCAN", "program": "our DFT code", "energy_above_hull_meV_per_atom": 0, "magnetic_order": "none"}, "notes_on_the_results": {"notes": ["Charges from +3 to −1 were calculated, in a supercell of 84 atoms whose images lie 10.3 Å apart. There, at one mean-value k-point, away from Γ, VASP relaxed 17 defect structures with PBEsol, and then, with r²SCAN, the best at each charge that the defect held. A relaxation stops, often at its first step in the second functional, once it is predicted to gain under 4 meV more in the first or 8 meV in the second, and that gain is counted. One that runs out of steps may have up to 50 meV left. The size correction (after Kumagai and Oba) uses a static permittivity of 9.6.", "As the Fermi level rises through the gap, the defect's charge goes from 0 to −1. (0/−1) lies 2.27 eV above the valence-band top and 6.03 eV below the conduction-band bottom. No positive state was found to be stable in the gap (but no starting structure put a second hole into the first one's distortion).", "Counting from the valence-band top, the study from r²SCAN's energies, in HSE06's gap of 6.3 eV, has (0/−1) at 1.31 eV. That puts (0/−1) 4.99 eV below HSE06's conduction-band bottom. That study's energy at a charge of 0 isn't plain r²SCAN's, whose self-interaction tends to spread a carrier. The trapped hole's energy is taken from its orbital, as calculated in the same structure without that carrier.", "At a charge of −1, it has 6 O at 2.11 to 2.14 Å, where Mg had 6 O at 2.08 Å. At a charge of 0, with one unpaired electron and 77% of the atoms' spin on one O, it has 6 O at 1.97 to 2.34 Å, where Mg had 6 O at 2.08 Å.", "At a charge of 0, DD-RSH-CAM leaves a force of 1.1 eV/Å, net of any in the perfect cell, on an atom, so that state might gain up to some tenths of an eV by relaxing. With self-interaction taken out, the study in r²SCAN traps a hole 1.31 eV from the valence-band top, at a charge of 0. Methods can differ by half an eV or more on such a carrier, even on one structure."]}, "run_times": {"this_property": ["Our DFT code, r²SCAN DFPT permittivity and Born charges with their ground state (14 atoms, 4×4×4 k-mesh, further k-points of its own for the field's response): 15 s on 4 vCPUs (AMD EPYC).", "Our DFT code, RPA@r²SCAN dielectric matrix at one q-point with its ground state (14 atoms, 4 k-points, 1,320 empty bands, 150 eV screening cutoff): 11 s on 16 vCPUs (Intel Xeon).", "Our DFT code, DD-RSH-CAM single point (14 atoms, 4×4×4 k-mesh): 28 s on 16 vCPUs (Intel Xeon).", "Our DFT code, DD-RSH-CAM's screened stand-in single point with band energies (14 atoms, 4×4×4 k-mesh, bands at 1 k-point): 24 s on 16 vCPUs (Intel Xeon).", "Our DFT code, r²SCAN single point (14 atoms, 4×4×4 k-mesh): 5 s on 4 vCPUs (AMD EPYC).", "Our DFT code, HSE06 single point with band energies (14 atoms, 4×4×4 k-mesh, bands at 1 k-point): 31 s on 16 vCPUs (AMD EPYC).", "Our DFT code, r²SCAN single point with band energies (14 atoms, 5×5×5 k-mesh, bands at 4 k-points): 9 s on 4 vCPUs (AMD EPYC).", "Our DFT code, r²SCAN DFPT Γ-point phonons, permittivity and Born charges with their ground state (14 atoms, 4×4×4 k-mesh, further k-points of its own for the field's response): 22 s on 16 vCPUs (AMD EPYC).", "pydefect, finite-size charge corrections, 25 runs: 2 to 4 s each on 4 vCPUs (AMD EPYC), summing to 69 s.", "Its runs, timed or not, include those on the perfect crystal, and the semilocal search for the defect's structures."]}}